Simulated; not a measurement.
{"formula": "Rb2AuSb", "space_group": "Cmcm", "property": "Bader charges", "method": {"name": "r²SCAN+rVV10, with Bader's analysis of the density", "program": "our DFT code", "known_error": "In our tests on over 100 crystals, our DFT code's and VASP's mean charges of an element differed by 0.01 e in the median, and by about 0.3 e at most, in perchlorates, where our DFT code's match a calculation with all the electrons."}, "notes": ["A Bader charge is not an oxidation state: in a salt it's usually smaller, and in an alloy it also counts how the atoms share the space.", "Our own script averages the atoms' charges, and gives any maximum of the density on a bond between two like atoms of a non-metal or metalloid to those atoms.", "The values leave out spin–orbit coupling.", "The remaining notes are on the crystal's structure and ground state.", "The gap in r²SCAN+rVV10 is typically 20 to 30% too narrow, by our tests."], "values": {"mean_charges_e": {"Rb": 0.74, "Au": -0.71, "Sb": -0.77}, "mean_basin_volumes_Å3": {"Rb": 30.9, "Au": 36.8, "Sb": 47.6}}, "structure": {"cell": {"a": 10.894, "b": 7.925, "c": 6.774}, "sites": [["Rb", "8g", 0.1677, 0.3284, 0.25], ["Au", "4a", 0, 0, 0], ["Sb", "4c", 0, 0.742, 0.25]], "relaxed_in": "r²SCAN+rVV10", "starting_structure": "a calculated one, made by putting other elements into a structure from the Materials Project or the Crystallography Open Database and relaxing it with the learned potential PET-OMat"}, "ground_state": {"method": "r²SCAN+rVV10", "program": "our DFT code", "energy_above_hull_meV_per_atom": 0, "magnetic_order": "none"}, "run_times": {"this_property": ["Our DFT code, r²SCAN+rVV10 single point with Bader charges (8 atoms, 144 k-points): 19 s on 4 vCPUs (AMD EPYC)."]}}